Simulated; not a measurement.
{"formula": "Cs2ZnGe3Se8", "space_group": "P2_12_12_1", "property": "relaxed structure and ground state", "method": {"name": "r²SCAN0", "program": "dft", "in_general": "The crystal is relaxed with density functional theory in a plane-wave PAW code, using r²SCAN0, a hybrid of r²SCAN with a quarter of exact exchange, with spin. DFT starts from a learned potential's guess (PET-MAD or PET-OMat) where that lies near the starting structure, and from the starting structure too where the guess goes far. A few collinear magnetic orders are tried wherever a moment survives, and the relaxation keeps the starting symmetry unless such an order lowers it. All this is at 0 K, for perfectly ordered crystals, without zero-point energy, spin–orbit coupling, a Hubbard U or long-range dispersion forces. Here r²SCAN relaxes each crystal first and searches its magnetic orders. r²SCAN0 then relaxes it again on a coarser k-mesh, and its energy is corrected to the usual mesh by the change that r²SCAN shows between the two. In HSE06, where we tested it, that leaves an error of about 2 meV per atom in an insulator, and up to 20 in a metal. Where both functionals give a crystal no moments and a gap of over 0.15 eV, and r²SCAN shows that the coarser mesh displaces its structure, that is corrected in the same way.", "caveats": ["r²SCAN0 is meant for wide gaps. In our tests, those that it put under 5 eV were 0.8 eV too wide on average."]}, "values": {"volume_Å3_per_atom": 31.7, "density_g_per_cm3": 4.42, "formation_energy_eV_per_atom": -0.829, "band_gap_eV": 3.37, "least_direct_gap_eV": 3.37, "magnetic_order": "none"}, "structure": {"cell": {"a": 7.618, "b": 13.15, "c": 17.722}, "sites": [["Cs", "4a", 0.2411, 0.1967, 0.3503], ["Cs", "4a", 0.2483, 0.128, 0.9448], ["Zn", "4a", 0.0117, 0.9955, 0.6507], ["Ge", "4a", 0.0124, 0.5229, 0.3478], ["Ge", "4a", 0.2328, 0.5488, 0.6805], ["Ge", "4a", 0.2386, 0.5525, 0.0182], ["Se", "4a", 0.0004, 0.9077, 0.0468], ["Se", "4a", 0.0006, 0.9117, 0.2595], ["Se", "4a", 0.0142, 0.1089, 0.7614], ["Se", "4a", 0.017, 0.1059, 0.5372], ["Se", "4a", 0.2298, 0.3756, 0.6405], ["Se", "4a", 0.2367, 0.1237, 0.151], ["Se", "4a", 0.2386, 0.3775, 0.8467], ["Se", "4a", 0.2417, 0.3793, 0.0571]], "relaxed_in": "r²SCAN0", "starting_structure": "a measured one from the Crystallography Open Database", "before_relaxation": {"space_group": "P2_12_12_1", "cell": {"a": 7.576, "b": 12.619, "c": 17.654}, "sites": [["Cs", "4a", 0.2452, 0.1851, 0.3484], ["Cs", "4a", 0.2486, 0.1255, 0.9464], ["Zn", "4a", 0.0125, 0.9973, 0.6516], ["Ge", "4a", 0.0114, 0.5195, 0.3476], ["Ge", "4a", 0.2362, 0.549, 0.679], ["Ge", "4a", 0.2377, 0.5607, 0.0168], ["Se", "4a", 0.003, 0.8973, 0.0482], ["Se", "4a", 0.0045, 0.9037, 0.2612], ["Se", "4a", 0.0162, 0.1115, 0.7648], ["Se", "4a", 0.0212, 0.1159, 0.5392], ["Se", "4a", 0.2362, 0.367, 0.6411], ["Se", "4a", 0.2372, 0.1281, 0.1502], ["Se", "4a", 0.2383, 0.3751, 0.8447], ["Se", "4a", 0.241, 0.379, 0.0536]]}}, "measured": ["Measured at an unlisted temperature: a = 7.576 Å, b = 12.619 Å and c = 17.654 Å (Morris et al., Chemistry of Materials, 2013; COD 4001807). The relaxed volume is 5.2% larger. In the measured cell, the relaxed fractional coordinates put every atom within 0.16 Å of its measured place. One Cs atom's nearest Cs in the measured crystal lies at 4.28 Å, and in the relaxed one those two lie 4.59 Å apart. Either the calculation or the measurement may be at fault, since published coordinates are often much less sure than the cell."], "notes_on_the_results": {"notes": ["Relaxed Cs₂ZnGe₃Se₈: space group P2_12_12_1, 56 atoms in the primitive cell, 31.70 Å³ per atom, 4.42 g/cm³", "Neighbours: Cs1 has 10 Se at 3.66 to 4.47 Å and 5 Ge at 4.44 to 4.73 Å [1 more Se at 4.70 Å]. Cs2 has 9 Se at 3.65 to 3.92 Å. Zn has 4 Se (2 at 2.46 and 2 at 2.48 Å) [ZnSe₄ tetrahedron, angles 102 to 113°]. Ge1, Ge2 and Ge3 have 4 Se at 2.29 to 2.41 Å [GeSe₄ tetrahedron, angles 96 to 117°]. Se1 and Se8 have 2 Ge at 2.36 to 2.41 Å (84 to 102° apart) and 3 Cs at 3.76 to 4.23 Å. Se2 has 2 Ge at 2.36 and 2.40 Å (101° apart) and 3 Cs (1 at 3.84, 1 at 3.89 and 1 at 4.47 Å). Se3 and Se6 have 1 Ge at 2.29 to 2.32 Å, 1 Zn at 2.46 to 2.48 Å (Ge–Se–Zn 98 to 106°) and 2 Cs at 3.65 to 3.84 Å. Se4 has 1 Ge at 2.29 Å, 1 Zn at 2.48 Å (Ge–Se–Zn 99°) and 3 Cs (1 at 3.89, 1 at 3.91 and 1 at 3.92 Å). Se5 has 2 Ge at 2.38 Å (84° apart) and 2 Cs at 3.85 and 4.01 Å. Se7 has 1 Ge at 2.31 Å, 1 Zn at 2.46 Å (Ge–Se–Zn 106°) and 1 Cs at 3.71 Å. The shortest Ge–Ge distance is 3.18 Å and Zn–Ge 3.59 Å.", "Formation energy: −0.829 eV per atom, from bcc Cs (space group Im-3m), hcp Zn (space group P6_3/mmc), Ge (space group Fd-3m) and trigonal Se (space group P3_121).", "Magnetism: no moments.", "r²SCAN had relaxed the crystal to 31.84 Å³ per atom.", "Band gap (r²SCAN0): 3.37 eV, direct, at Γ. On this structure r²SCAN's gap is 1.87 eV, and direct. r²SCAN0 is meant for wide gaps. In our tests, those that it put under 5 eV were 0.8 eV too wide on average."]}, "run_times": {"this_calculation": ["The learned potential PET-MAD, first guess at the structure, which DFT may not use (56 atoms): 11 s on 4 vCPUs (Intel Xeon).", "r²SCAN single point, 4 runs (56 atoms): from 46 s (6 k-points, spin-polarised) to 2.3 min (45 k-points) on 16 vCPUs (AMD EPYC), summing to 5.8 min.", "r²SCAN single point, 2 runs (56 atoms, 2 k-points): 21 to 22 s each on 4 vCPUs (AMD EPYC).", "r²SCAN relaxation, 3 runs (56 atoms): from 23 s (2 k-points, 6 steps) to 4.5 min (45 k-points, 7 steps) on 16 vCPUs (AMD EPYC), summing to 6.7 min.", "r²SCAN0 relaxation (56 atoms, 2 k-points, 7 steps): 2.7 min on 32 vCPUs (Intel Xeon).", "r²SCAN0 single point (56 atoms, 2 k-points): 64 s on 32 vCPUs (Intel Xeon).", "r²SCAN single point with band energies, 2 runs (56 atoms, 6 k-points): 55 s (bands at 4 k-points) and 87 s (bands at 27 k-points) on 16 vCPUs.", "r²SCAN0 single point with band energies (56 atoms, 4 k-points, bands at 1 k-point): 4.2 min on 32 vCPUs (AMD EPYC).", "Together these used 8.2 vCPU-hours."]}}